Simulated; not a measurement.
{"material": "TiN(001) on VB(111) (CrB structure)", "family": "metal films on borides", "design": {"metal": "TiN(001)", "substrate": "VB(111)"}, "interface": "TiN(001) on VB(111) (CrB structure)", "metal_structure": "rock salt", "model": "A clean film on a clean face, at 0 K. It is strained to a common cell with at least six of its atoms to a layer, and never to a smaller one or a multiple of that, even where the two lattices match, so it usually meets the face at many different sites. The work of adhesion is the work to part them, or twice the metal's surface energy if that is less. The contact angle follows from it by the Young–Dupré equation.", "method": "r²SCAN+rVV10 with PAW at 450 eV, in the DFT code. The learned potential PET-MAD searched for the face's reconstruction and the film's placing, and DFT relaxed the lowest that it found, with the ceramic's lower half held and the film's outer layers rigid. There is no dipole correction. Each material's crystal and surface energy, and an insulator's band edges, were calculated once beforehand, and aren't among this design's timed runs.", "check_against_measurements": {"summary": "The work of adhesion was compared with published wetting, mostly read at second hand (Samsonov 1973, Passerone 2006 and 2007, and others). Nearly all is of liquid drops, whose works were divided by 0.78, the median ratio of the liquids' measured tensions to the calculated surface energies. On 18 pairs, changes were 1.21 J/m² off, against 1.36 for predicting none. All 18 were calculated to wet fully, though 13 were measured at over 90°, perhaps on oxidised faces. Each value is then twice the metal's surface energy, whatever the substrate. With one disputed pair, Cu on TiB₂, the method is no better than predicting no change. The height is unchecked. Those pairs are all on TiB₂, ZrB₂ and HfB₂, so the other borides are unchecked, as are films of Sb, Bi and compounds.", "properties": {"work of adhesion": {"bar": "missed, with an error in a change of 1.21 J/m² where at most 0.45 was allowed, and 55% of signs right where 80% were needed", "least_change_taken_as_resolved": "1.3 J/m²"}}}, "warnings": ["The film is perfectly ordered, and none of its elements is let gather at a face. Its contact angle is only formal."], "caution": "Some of these results are doubtful; see the notes after them.", "work_of_adhesion_J_per_m2": 2.51, "work_to_part_J_per_m2": 2.51, "work_to_part_before_sides_relax_J_per_m2": 4.19, "work_to_part_by_PET_MAD_J_per_m2": 1.76, "given_back_as_sides_relax_J_per_m2": {"film": 0.84, "ceramic": 0.85}, "contact_angle_degrees": 66, "metal_surface_energy_J_per_m2": 1.78, "ceramic_surface_energy_mean_of_both_faces_J_per_m2": 3.82, "first_layer_above_highest_ceramic_atom_angstrom": 1.56, "first_layer_to_nearest_ceramic_atom": {"N–B": {"least_angstrom": 1.64, "mean_angstrom": 2.67, "film_atoms": 6, "film_atoms_near_the_least": 1, "near_means_within_angstrom": 0.35}, "N–V": {"least_angstrom": 2.11, "mean_angstrom": 2.49, "film_atoms": 6, "film_atoms_near_the_least": 4, "near_means_within_angstrom": 0.35}, "Ti–B": {"least_angstrom": 2.17, "mean_angstrom": 2.41, "film_atoms": 6, "film_atoms_near_the_least": 5, "near_means_within_angstrom": 0.35}, "Ti–V": {"least_angstrom": 2.46, "mean_angstrom": 2.64, "film_atoms": 6, "film_atoms_near_the_least": 6, "near_means_within_angstrom": 0.35}}, "in_the_top_angstrom_of_a_cell_of_the_bare_face": "2 B and 2 V", "area_angstrom2": 52.4, "film_principal_strains": [0.0307, -0.05], "angle_as_laid_between_film_shortest_in_plane_bond_and_face_shortest_repeat_degrees": 0.0, "k_mesh": [6, 2, 1], "crystals": ["VB is indexed in Cmcm, with a = 3.025 Å, b = 7.993 Å, c = 2.954 Å, as DFT relaxed it. It started from the Crystallography Open Database's entry 2107291, which PET-MAD relaxed first."], "structure_relaxed_by_PET_MAD": {"cell_angstrom": [[1.071, 4.091, 0.0], [-11.749, 4.091, 0.0], [0.0, 0.0, 28.2]], "elements": ["B", "B", "B", "V", "V", "V", "V", "V", "V", "B", "B", "B", "B", "B", "B", "V", "V", "V", "V", "V", "V", "B", "B", "B", "B", "B", "B", "V", "V", "V", "V", "V", "V", "B", "B", "B", "B", "B", "B", "V", "V", "V", "V", "V", "V", "B", "B", "B", "B", "B", "B", "V", "V", "V", "V", "V", "V", "B", "B", "B", "Ti", "Ti", "Ti", "Ti", "Ti", "Ti", "N", "N", "N", "N", "N", "N", "Ti", "Ti", "Ti", "Ti", "Ti", "Ti", "N", "N", "N", "N", "N", "N", "Ti", "Ti", "Ti", "Ti", "Ti", "Ti", "N", "N", "N", "N", "N", "N", "Ti", "Ti", "Ti", "Ti", "Ti", "Ti", "N", "N", "N", "N", "N", "N"], "positions_angstrom": [[-3.172, 3.619, 5.5], [-7.445, 3.619, 5.5], [-10.648, 7.709, 5.5], [-0.024, 1.686, 5.672], [-4.297, 1.686, 5.672], [-7.5, 5.777, 5.672], [-1.021, 4.152, 6.098], [-5.295, 4.152, 6.098], [-9.568, 4.152, 6.098], [-2.204, 2.276, 6.079], [-6.477, 2.276, 6.079], [-9.68, 6.367, 6.079], [-3.124, 1.46, 7.49], [-6.327, 5.551, 7.49], [-10.6, 5.551, 7.49], [-3.235, 3.667, 7.68], [-7.508, 3.667, 7.68], [-10.711, 7.758, 7.68], [-1.03, 2.022, 8.067], [-5.303, 2.022, 8.067], [-8.506, 6.113, 8.067], [-1.128, 4.237, 8.267], [-5.402, 4.237, 8.267], [-9.675, 4.237, 8.267], [-2.066, 3.414, 9.541], [-6.34, 3.414, 9.541], [-9.542, 7.505, 9.541], [-3.236, 1.535, 9.714], [-6.439, 5.626, 9.714], [-10.712, 5.626, 9.714], [0.029, 3.969, 10.173], [-4.235, 3.99, 10.151], [-8.49, 3.988, 10.082], [-1.135, 2.082, 10.342], [-5.406, 2.106, 10.307], [-8.593, 6.206, 10.254], [-2.079, 1.237, 11.671], [-5.256, 5.396, 11.628], [-9.52, 5.383, 11.498], [-2.155, 3.445, 11.852], [-6.41, 3.51, 11.787], [-9.638, 7.594, 11.719], [0.023, 1.81, 12.251], [-4.234, 1.842, 12.17], [-7.398, 5.978, 12.099], [-0.077, 4.009, 12.456], [-4.357, 4.074, 12.406], [-8.555, 4.094, 12.236], [-0.95, 3.081, 13.85], [-5.313, 3.291, 13.726], [-8.397, 7.393, 13.483], [-2.152, 1.163, 14.094], [-5.367, 5.554, 14.026], [-9.606, 5.467, 13.57], [-3.26, 3.666, 14.266], [-7.534, 4.046, 14.242], [-10.404, 7.806, 14.102], [0.126, 1.812, 14.78], [-4.311, 1.802, 14.184], [-7.515, 6.178, 14.186], [-7.101, 6.528, 16.348], [-4.56, 7.939, 16.206], [-11.039, 8.221, 16.466], [-8.533, 9.387, 16.15], [-14.874, 9.546, 16.32], [-12.36, 10.978, 16.29], [-5.153, 5.898, 16.306], [-14.299, 11.607, 16.337], [-9.119, 7.401, 16.382], [-6.567, 8.529, 16.32], [-12.92, 8.958, 16.332], [-10.457, 10.208, 16.385], [-6.563, 8.694, 18.434], [-5.138, 5.995, 18.462], [-10.445, 10.159, 18.485], [-9.05, 7.387, 18.439], [-14.369, 11.529, 18.47], [-12.956, 8.84, 18.492], [-7.097, 6.653, 18.453], [-4.589, 8.037, 18.408], [-10.997, 8.12, 18.493], [-8.502, 9.429, 18.415], [-14.911, 9.486, 18.446], [-12.405, 10.878, 18.443], [-7.08, 6.722, 20.588], [-4.586, 8.086, 20.588], [-10.996, 8.086, 20.588], [-8.503, 9.449, 20.588], [-14.912, 9.449, 20.588], [-12.419, 10.813, 20.588], [-5.122, 6.041, 20.588], [-14.377, 11.495, 20.588], [-9.038, 7.404, 20.588], [-6.544, 8.768, 20.588], [-12.954, 8.768, 20.588], [-10.461, 10.131, 20.588], [-6.544, 8.768, 22.7], [-5.122, 6.041, 22.7], [-10.461, 10.131, 22.7], [-9.038, 7.404, 22.7], [-14.377, 11.495, 22.7], [-12.954, 8.768, 22.7], [-7.08, 6.722, 22.7], [-4.586, 8.086, 22.7], [-10.996, 8.086, 22.7], [-8.503, 9.449, 22.7], [-14.912, 9.449, 22.7], [-12.419, 10.813, 22.7]]}, "structure_relaxed_by_DFT": {"cell_angstrom": [[1.071, 4.091, 0.0], [-11.749, 4.091, 0.0], [0.0, 0.0, 28.2]], "elements": ["B", "B", "B", "V", "V", "V", "V", "V", "V", "B", "B", "B", "B", "B", "B", "V", "V", "V", "V", "V", "V", "B", "B", "B", "B", "B", "B", "V", "V", "V", "V", "V", "V", "B", "B", "B", "B", "B", "B", "V", "V", "V", "V", "V", "V", "B", "B", "B", "B", "B", "B", "V", "V", "V", "V", "V", "V", "B", "B", "B", "Ti", "Ti", "Ti", "Ti", "Ti", "Ti", "N", "N", "N", "N", "N", "N", "Ti", "Ti", "Ti", "Ti", "Ti", "Ti", "N", "N", "N", "N", "N", "N", "Ti", "Ti", "Ti", "Ti", "Ti", "Ti", "N", "N", "N", "N", "N", "N", "Ti", "Ti", "Ti", "Ti", "Ti", "Ti", "N", "N", "N", "N", "N", "N"], "positions_angstrom": [[-3.172, 3.619, 5.5], [-7.445, 3.619, 5.5], [-10.648, 7.709, 5.5], [-0.024, 1.686, 5.672], [-4.297, 1.686, 5.672], [-7.5, 5.777, 5.672], [-1.021, 4.152, 6.098], [-5.295, 4.152, 6.098], [-9.568, 4.152, 6.098], [-2.204, 2.276, 6.079], [-6.477, 2.276, 6.079], [-9.68, 6.367, 6.079], [-3.124, 1.46, 7.49], [-6.327, 5.551, 7.49], [-10.6, 5.551, 7.49], [-3.235, 3.667, 7.68], [-7.508, 3.667, 7.68], [-10.711, 7.758, 7.68], [-1.03, 2.022, 8.067], [-5.303, 2.022, 8.067], [-8.506, 6.113, 8.067], [-1.128, 4.237, 8.267], [-5.402, 4.237, 8.267], [-9.675, 4.237, 8.267], [-2.066, 3.414, 9.541], [-6.34, 3.414, 9.541], [-9.542, 7.505, 9.541], [-3.236, 1.535, 9.714], [-6.439, 5.626, 9.714], [-10.712, 5.626, 9.714], [0.031, 3.981, 10.156], [-4.233, 3.99, 10.149], [-8.494, 3.989, 10.083], [-1.138, 2.092, 10.332], [-5.406, 2.108, 10.309], [-8.594, 6.206, 10.257], [-2.082, 1.244, 11.648], [-5.259, 5.391, 11.618], [-9.52, 5.385, 11.494], [-2.171, 3.449, 11.838], [-6.419, 3.51, 11.78], [-9.638, 7.593, 11.724], [0.026, 1.823, 12.208], [-4.234, 1.849, 12.166], [-7.408, 5.975, 12.104], [-0.096, 4.019, 12.419], [-4.357, 4.075, 12.397], [-8.565, 4.093, 12.246], [-0.964, 3.088, 13.83], [-5.319, 3.296, 13.724], [-8.424, 7.409, 13.543], [-2.138, 1.183, 14.049], [-5.373, 5.54, 13.942], [-9.617, 5.473, 13.573], [-3.255, 3.673, 14.27], [-7.52, 4.041, 14.23], [-10.463, 7.819, 14.04], [0.143, 1.822, 14.754], [-4.303, 1.795, 14.181], [-7.512, 6.181, 14.205], [-7.067, 6.554, 16.348], [-4.525, 7.98, 16.196], [-11.004, 8.228, 16.399], [-8.48, 9.406, 16.085], [-14.838, 9.561, 16.311], [-12.329, 10.972, 16.228], [-5.115, 5.945, 16.35], [-14.274, 11.623, 16.34], [-9.041, 7.386, 16.442], [-6.529, 8.56, 16.323], [-12.894, 8.951, 16.349], [-10.42, 10.201, 16.381], [-6.532, 8.709, 18.422], [-5.098, 6.016, 18.472], [-10.411, 10.162, 18.488], [-9.022, 7.398, 18.428], [-14.338, 11.537, 18.436], [-12.927, 8.836, 18.481], [-7.063, 6.673, 18.457], [-4.561, 8.062, 18.414], [-10.969, 8.122, 18.475], [-8.476, 9.435, 18.426], [-14.88, 9.494, 18.451], [-12.379, 10.876, 18.43], [-7.053, 6.73, 20.583], [-4.56, 8.094, 20.583], [-10.97, 8.094, 20.583], [-8.476, 9.457, 20.583], [-14.886, 9.457, 20.583], [-12.392, 10.821, 20.583], [-5.095, 6.049, 20.583], [-14.351, 11.503, 20.583], [-9.011, 7.412, 20.583], [-6.518, 8.776, 20.583], [-12.928, 8.776, 20.583], [-10.434, 10.139, 20.583], [-6.518, 8.776, 22.696], [-5.095, 6.048, 22.696], [-10.434, 10.139, 22.696], [-9.011, 7.412, 22.696], [-14.351, 11.503, 22.696], [-12.928, 8.776, 22.696], [-7.053, 6.73, 22.696], [-4.56, 8.094, 22.696], [-10.97, 8.094, 22.696], [-8.476, 9.457, 22.696], [-14.886, 9.457, 22.696], [-12.392, 10.821, 22.696]]}, "notes_on_the_results": {"warnings": ["The ceramic's top, from which the height is taken, is at its highest B, and 0.41 Å above the bare face's. Of the atoms in its outer 1 Å, 1 of 6 B has risen by 0.41 Å, 2 of 6 V have risen by 0.20 to 0.30 Å, 3 of 6 B have sunk by 0.14 to 0.23 Å and 2 of 6 V have sunk by 0.14 to 0.17 Å. The rest have kept their heights within 0.1 Å."]}, "run_times": ["search of a film's placings with PET-MAD (108 atoms): 106 s on 16 vCPUs (AMD EPYC).", "r²SCAN+rVV10 relaxation of a slab, 5 runs (48 to 108 atoms): 57 to 461 s each on 16 vCPUs (AMD EPYC, Intel Xeon)."]}